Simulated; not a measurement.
{"formula": "TaNb6Ir", "space_group": "Cmmm", "property": "orbital make-up of the electronic states", "method": {"name": "r²SCAN, with Löwdin's projections of the states", "program": "our DFT code", "known_error": "In our tests on 61 crystals, our DFT code and VASP agreed within 0.05 eV on a centre and 1 point on a share nine times in ten, but another choice of orbitals often changes a share by 10 to 60% of itself, and typically moves a centre by 0.1 eV, or by 0.3 for an early metal's d and 0.7 for a metal's p."}, "notes": ["Our DFT code projects the states on free atoms' orbitals, made orthogonal by Löwdin's method, and our own script averages over energy, so counts and shares are approximate.", "A shell's centre is the mean energy of the middle 80% of its filled states, over all its element's atoms, and its marks are the means around their 10% and 90% points. Its count includes its share of the bonds, so a formally empty shell has one too.", "Energies are from the Fermi level, and states are counted down to −12 eV, or −17 for Ta 5d and Nb 4d. A shell may have gaps between its marks, so its centre is a mean and needn't be a level. Weight in a distant band can pull a mark far out, and the centre too.", "Densities of states are of both spins, and are converged to about 5%, except beside narrow peaks and in dips. Those at the Fermi level are averaged over about 0.1 eV, so beside a steep edge they take in its tail.", "The rest of the states lies in shells that aren't named, such as most elements' outer s, or in no orbital, as between the atoms. Most metals' empty p shells aren't projected on, so their neighbours' counts and shares take in part of that weight.", "These states are calculated without spin–orbit coupling, which would split Ir 5d and Ta 5d."], "structure": {"cell": {"a": 6.551, "b": 9.199, "c": 4.602}, "sites": [["Ta", "2a", 0, 0, 0], ["Nb", "4e", 0.25, 0.25, 0], ["Nb", "4h", 0.2527, 0, 0.5], ["Nb", "4j", 0, 0.2483, 0.5], ["Ir", "2b", 0.5, 0, 0]], "relaxed_in": "r²SCAN", "starting_structure": "a calculated one from the Alexandria database"}, "values": {"filled_shells": {"Ta 5d": {"electrons_per_atom": 4.0, "centre_eV": -1.74, "lower_mark_eV": -3.8, "upper_mark_eV": -0.3}, "Nb 4d": {"electrons_per_atom": 4.2, "centre_eV": -1.93, "lower_mark_eV": -4.1, "upper_mark_eV": -0.4}, "Ir 5d": {"electrons_per_atom": 7.8, "centre_eV": -3.5, "lower_mark_eV": -4.4, "upper_mark_eV": -1.7}}, "states_at_the_fermi_level_per_eV_per_atom": 0.79, "mean_states_per_eV_per_atom_in_ranges_from_the_fermi_level": {"−1.5 to 0 eV": 1.22, "−0.3 to 0 eV": 1.06, "0 to 0.3 eV": 0.62, "0 to 1.5 eV": 0.72}, "shares_at_the_fermi_level_percent": {"Nb 4d": 67, "Ta 5d": 13, "Ir 5d": 5, "the rest": 16}, "states_at_the_fermi_level_per_eV_per_atom_of_its_element": {"Ta 5d": 0.83, "Nb 4d": 0.7, "Ir 5d": 0.3}}, "ground_state": {"method": "r²SCAN", "program": "our DFT code", "energy_above_hull_meV_per_atom": 29, "magnetic_order": "none"}, "notes_on_the_results": {"notes": ["Within 1.5 eV of the Fermi level the density of states, per eV and atom and averaged over about 0.1 eV, is highest (1.42) at −0.45 eV. Within 1.5 eV of the Fermi level it is lowest (0.40) at +0.45 eV."]}, "run_times": {"this_property": ["Our DFT code, r²SCAN single point with density of states (8 atoms, 392 k-points, 2,016-point k-mesh for the density of states): 17 s on 16 vCPUs (AMD EPYC)."]}}